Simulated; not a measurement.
{"material": "amorphous SiO₂/largely crystalline HfO₂ with an oxide layer of 75% P and 25% In", "family": "dipole layers between amorphous silica and largely crystalline hafnia", "design": {"dopant": "P", "codopant": "In", "share": 25}, "added_cations_1e14_per_cm2": {"In": 1.81, "P": 5.44}, "method": "Learned potentials made this structure. NEP89 quenched the two films, and PET-MAD relaxed them, and then, with every mass set to 25 u, melted the middle of the stack at 5000 K, held it at 3200 K for 4.5 ps, cooled it to 1400 K in 9 ps and then to 100 K, and relaxed it. r²SCAN at 500 eV (PAW, Γ point, dipole correction) then relaxed it for up to 12 steps, towards 0.12 eV/Å. Atoms tagged 0 stayed where the potentials put them, and those tagged 2 moved as one body. The undoped stacks' and crystalline oxides' values were calculated beforehand in the DFT code, with the same PAW files. A threshold shift is the vacuum step of a blank, which is the same stack with a layer of HfO₂, less this stack's. In trials with P alone, no chain of bonds joined the silica to the hafnia in 3 of 16 cells. The shift of such a cell is that of two separate faces with the oxide between them, and not of a bonded gate stack.", "check_against_measurements": "This method missed its check: for six elements, differences between mean shifts were 0.32 V off, where 0.25 was allowed and predicting no change gives 0.44. That supports a large change's direction, and not its size. The other quantities are unchecked. No measured shift was compared for In. No measured shift was compared for P.", "limits": "There is no silicon channel, gate metal or fixed charge, and the layer was put at the interface by hand. The potentials have no explicit long-range electrostatics. PET-MAD's energies favour large dipoles more than r²SCAN's do, so it probably exaggerates differences between layers. The slab's free faces can set its gap. The melt's height is fixed by an assumed volume for each oxide, which the added thickness mostly repeats.", "note": "This is one small glass. Its step scatters from glass to glass by 0.6 to 1.2 V, depending on the layer, so only the mean of many is a prediction. A state's shares are as the DFT code divides it among the atoms, and another division would give other shares.", "zero_of_the_shifts": "The blank only adds HfO₂ to HfO₂, which should shift nothing, yet its vacuum step lies 0.26 ± 0.05 V from that of the stack with no layer, for an unknown cause. So the zero of these shifts is unsure by about that much, and those from the blank were mostly more negative than the measured ones.", "threshold_shift_of_all_cells_V": {"mean": -0.354, "standard_error": 0.098, "cells": 124, "mean_from_the_stack_with_no_layer": -0.081}, "r2SCAN": {"vacuum_step_hafnia_less_silica_eV": -0.277, "slab_gap_eV": 3.333, "highest_filled_state_shares": {"Si": 0.0, "O": 0.95, "Hf": 0.05, "P": 0.0, "In": 0.0}, "lowest_empty_state_shares": {"Si": 0.06, "O": 0.56, "Hf": 0.02, "P": 0.03, "In": 0.33}, "threshold_shift_V": -0.883, "largest_force_left_eV_per_angstrom": 0.049, "dopants": {"In": {"effective_coordination_number": 3.92, "oxygen_bond_angstrom": 2.06, "share_of_its_oxygens_on_Si": 0.33, "share_of_its_oxygens_on_Hf": 0.11}, "P": {"effective_coordination_number": 3.92, "oxygen_bond_angstrom": 1.537, "share_of_its_oxygens_on_Si": 0.05, "share_of_its_oxygens_on_Hf": 0.64}}, "Si_O_Si_bridges": 46, "oxygens_on_one_Si": 4, "O_O_bonds": 0}, "structure_from_the_learned_potentials": {"cell_angstrom": [10.5, 10.5, 31.0], "elements": "Si Si O O Si O Si O Si Si O O O O O O Si O O Si O O Si O O O O O Si O O O O Si O O Si Si O O Si O Si Si O O Si Si O O O O O O Si O O O O O O O Si O O Si O Si Si O O Si O O O O O O Hf O Hf O O O Hf O O O O O O O Hf O O Hf O O O Hf O Hf Hf Hf Hf O Hf O Hf Hf O Hf O O O O O Hf O O Hf Hf O O Hf Hf O O O O O O O O O Hf Hf O O O Hf O Hf Hf O O O O O O P P P O P O O O O O O P O O P In In O O O", "tags": "01010000111000011101111001001111111001100001110001010110001110011110111022211112211121111122122211112122122121122121211221212111121112221121111211111111111111111111111111", "positions_angstrom": [[4.026, 0.804, 6.46], [7.855, 3.458, 12.448], [7.85, 9.579, 5.614], [8.219, 6.033, 10.146], [6.425, 9.243, 6.372], [7.815, 1.216, 8.828], [9.622, 6.257, 6.289], [5.628, 2.714, 9.107], [4.724, 7.759, 10.89], [2.577, 2.774, 10.946], [1.458, 3.476, 11.872], [0.784, 2.546, 5.769], [5.471, 4.987, 5.82], [0.204, 5.222, 5.589], [9.85, 6.064, 7.908], [6.149, 7.547, 10.136], [6.779, 1.922, 9.902], [1.818, 9.578, 9.358], [6.724, 6.075, 7.881], [6.74, 6.203, 9.478], [10.185, 5.698, 11.995], [3.487, 3.938, 10.351], [0.039, 4.155, 11.564], [9.876, 7.841, 5.942], [8.093, 5.905, 5.78], [2.287, 10.425, 13.104], [2.8, 4.302, 5.708], [1.184, 4.244, 7.782], [8.673, 6.201, 11.69], [6.071, 0.748, 10.737], [1.311, 6.628, 9.356], [1.992, 1.817, 9.785], [7.066, 2.859, 13.676], [4.745, 4.037, 9.366], [5.741, 5.082, 10.047], [3.598, 0.368, 7.994], [8.024, 10.09, 8.738], [2.02, 8.043, 9.887], [4.228, 6.748, 12.044], [4.524, 2.376, 6.304], [1.084, 0.961, 6.072], [5.212, 10.276, 5.988], [9.383, 9.387, 6.184], [8.742, 9.271, 11.872], [9.462, 3.236, 12.343], [5.08, 0.572, 13.28], [1.238, 4.073, 6.17], [2.177, 0.593, 8.782], [4.113, 4.438, 7.961], [4.522, 8.507, 14.538], [6.049, 7.687, 5.973], [3.617, 7.776, 9.718], [2.629, 0.649, 5.592], [8.494, 9.551, 10.257], [5.934, 10.36, 12.065], [6.734, 9.429, 7.974], [9.28, 9.691, 7.789], [1.032, 0.646, 7.66], [7.39, 2.967, 10.974], [10.432, 4.272, 9.947], [3.417, 2.206, 14.352], [10.432, 10.447, 5.491], [4.257, 4.004, 6.404], [7.459, 10.044, 12.588], [7.683, 5.167, 12.574], [1.339, 9.048, 12.808], [10.234, 9.558, 12.519], [0.467, 5.274, 8.802], [3.487, 1.021, 13.193], [8.449, 7.688, 12.223], [3.512, 1.829, 11.814], [6.55, 6.152, 6.287], [5.515, 9.731, 24.697], [7.98, 8.311, 23.355], [2.965, 9.854, 24.81], [0.076, 1.465, 16.76], [1.321, 1.156, 18.965], [0.164, 1.088, 22.779], [8.011, 2.915, 19.061], [10.488, 9.882, 24.853], [9.816, 1.308, 24.5], [1.288, 8.067, 18.965], [0.275, 8.156, 22.867], [5.808, 2.424, 16.806], [9.583, 4.645, 24.368], [1.708, 6.229, 21.006], [6.414, 1.512, 19.343], [9.707, 6.275, 19.907], [4.322, 3.107, 20.951], [0.166, 4.847, 22.646], [3.076, 6.512, 24.738], [8.004, 4.46, 23.184], [5.114, 1.352, 20.823], [0.58, 2.971, 24.647], [8.449, 6.337, 24.828], [6.736, 9.916, 23.127], [8.363, 1.07, 17.837], [3.078, 9.593, 17.207], [7.235, 3.916, 20.479], [2.615, 6.46, 19.246], [5.544, 1.255, 22.892], [5.802, 7.959, 20.493], [4.219, 8.194, 24.249], [1.909, 2.967, 23.121], [7.809, 10.386, 19.516], [2.732, 8.221, 22.834], [1.621, 9.917, 23.204], [10.451, 4.479, 16.991], [4.271, 1.008, 24.501], [0.133, 1.234, 20.658], [4.423, 6.345, 20.188], [9.642, 7.986, 24.405], [0.389, 6.397, 24.709], [5.422, 4.91, 22.718], [2.81, 4.759, 22.894], [8.681, 5.133, 15.358], [5.797, 1.698, 25.509], [5.456, 4.681, 20.675], [6.818, 6.483, 21.227], [8.667, 2.917, 25.209], [6.945, 6.286, 23.311], [0.332, 4.773, 20.54], [8.055, 0.827, 23.779], [1.184, 2.904, 21.223], [4.339, 4.895, 24.403], [3.556, 6.742, 13.872], [8.638, 1.461, 20.598], [5.384, 8.288, 22.514], [10.066, 3.148, 19.279], [3.496, 2.972, 24.572], [9.651, 9.728, 19.854], [7.385, 8.408, 19.203], [5.074, 4.22, 18.412], [5.568, 6.724, 24.685], [2.749, 1.103, 22.98], [1.703, 6.421, 23.14], [1.185, 2.928, 17.758], [6.502, 10.004, 21.08], [6.028, 4.25, 25.189], [1.766, 4.68, 18.928], [2.271, 9.947, 19.282], [3.869, 0.093, 20.173], [9.686, 7.913, 18.823], [6.857, 2.764, 24.27], [3.19, 6.991, 17.196], [1.822, 7.967, 13.9], [5.325, 8.258, 16.877], [3.363, 2.464, 17.805], [9.202, 6.669, 17.249], [4.085, 8.369, 19.024], [9.127, 5.183, 16.851], [3.867, 8.332, 17.465], [9.392, 0.506, 16.743], [1.424, 10.135, 21.11], [2.974, 3.572, 15.014], [5.913, 10.276, 15.689], [8.056, 4.415, 17.668], [4.124, 3.99, 16.013], [1.646, 8.23, 11.437], [9.658, 9.567, 17.156], [2.816, 4.735, 14.06], [4.617, 3.222, 17.364], [8.658, 0.674, 15.407], [7.02, 8.101, 15.025], [5.735, 8.812, 15.407], [6.794, 1.534, 15.187], [7.073, 6.049, 14.596], [4.96, 9.161, 11.654], [5.142, 5.91, 14.614], [1.748, 3.263, 15.801]]}, "structure_after_r2SCAN": {"cell_angstrom": [10.5, 10.5, 31.0], "elements": "Si Si O O Si O Si O Si Si O O O O O O Si O O Si O O Si O O O O O Si O O O O Si O O Si Si O O Si O Si Si O O Si Si O O O O O O Si O O O O O O O Si O O Si O Si Si O O Si O O O O O O Hf O Hf O O O Hf O O O O O O O Hf O O Hf O O O Hf O Hf Hf Hf Hf O Hf O Hf Hf O Hf O O O O O Hf O O Hf Hf O O Hf Hf O O O O O O O O O Hf Hf O O O Hf O Hf Hf O O O O O O P P P O P O O O O O O P O O P In In O O O", "tags": "01010000111000011101111001001111111001100001110001010110001110011110111022211112211121111122122211112122122121122121211221212111121112221121111211111111111111111111111111", "positions_angstrom": [[4.026, 0.804, 6.46], [7.825, 3.357, 12.473], [7.85, 9.579, 5.614], [8.182, 5.959, 10.163], [6.425, 9.243, 6.372], [7.815, 1.216, 8.828], [9.622, 6.257, 6.289], [5.628, 2.714, 9.107], [4.68, 7.704, 10.889], [2.551, 2.717, 10.958], [1.43, 3.436, 11.861], [0.784, 2.546, 5.769], [5.471, 4.987, 5.82], [0.204, 5.222, 5.589], [9.85, 6.064, 7.908], [6.124, 7.519, 10.154], [6.756, 1.89, 9.903], [1.828, 9.58, 9.358], [6.724, 6.075, 7.881], [6.72, 6.18, 9.485], [10.126, 5.637, 12.026], [3.501, 3.86, 10.389], [0.004, 4.11, 11.565], [9.876, 7.841, 5.942], [8.093, 5.905, 5.78], [2.237, 10.283, 13.143], [2.8, 4.302, 5.708], [1.184, 4.244, 7.782], [8.605, 6.119, 11.721], [6.023, 0.705, 10.716], [1.309, 6.618, 9.34], [1.956, 1.829, 9.754], [7.032, 2.685, 13.658], [4.726, 4.016, 9.372], [5.7, 5.077, 10.047], [3.598, 0.368, 7.994], [8.024, 10.09, 8.738], [2.01, 8.034, 9.87], [4.145, 6.673, 12.006], [4.524, 2.376, 6.304], [1.084, 0.961, 6.072], [5.212, 10.276, 5.988], [9.383, 9.387, 6.184], [8.683, 9.196, 11.863], [9.438, 3.168, 12.331], [5.038, 0.501, 13.287], [1.238, 4.073, 6.17], [2.177, 0.593, 8.782], [4.113, 4.438, 7.961], [4.331, 8.27, 14.497], [6.049, 7.687, 5.973], [3.601, 7.755, 9.692], [2.629, 0.649, 5.592], [8.467, 9.525, 10.248], [5.884, 10.3, 12.036], [6.734, 9.429, 7.974], [9.28, 9.691, 7.789], [1.032, 0.646, 7.66], [7.371, 2.911, 10.981], [10.433, 4.271, 9.947], [3.327, 2.082, 14.334], [10.432, 10.447, 5.491], [4.257, 4.004, 6.404], [7.396, 9.972, 12.565], [7.628, 5.065, 12.591], [1.263, 8.932, 12.814], [10.171, 9.462, 12.516], [0.467, 5.274, 8.802], [3.408, 0.898, 13.198], [8.37, 7.621, 12.198], [3.414, 1.683, 11.803], [6.55, 6.152, 6.287], [5.228, 9.26, 24.663], [7.693, 7.841, 23.32], [2.678, 9.384, 24.776], [-0.215, 1.098, 16.704], [1.067, 0.724, 18.908], [-0.126, 0.634, 22.735], [7.737, 2.475, 19.006], [10.201, 9.412, 24.819], [9.529, 0.837, 24.466], [1.013, 7.6, 18.927], [-0.018, 7.679, 22.831], [5.536, 2.137, 16.702], [9.296, 4.175, 24.333], [1.448, 5.763, 20.961], [6.138, 1.062, 19.281], [9.438, 5.828, 19.878], [4.08, 2.634, 20.92], [-0.12, 4.383, 22.6], [2.789, 6.041, 24.704], [7.717, 3.989, 23.149], [4.855, 0.877, 20.78], [0.293, 2.5, 24.613], [8.162, 5.867, 24.794], [6.449, 9.445, 23.093], [8.075, 0.654, 17.769], [2.782, 9.158, 17.164], [6.975, 3.482, 20.422], [2.351, 6.013, 19.21], [5.257, 0.785, 22.857], [5.536, 7.508, 20.459], [3.932, 7.723, 24.214], [1.622, 2.496, 23.087], [7.542, 9.946, 19.447], [2.445, 7.75, 22.8], [1.334, 9.447, 23.17], [10.208, 4.092, 16.963], [3.984, 0.537, 24.467], [-0.136, 0.793, 20.61], [4.151, 5.905, 20.172], [9.354, 7.516, 24.371], [0.102, 5.927, 24.675], [5.15, 4.432, 22.682], [2.523, 4.288, 22.859], [8.459, 4.754, 15.31], [5.51, 1.227, 25.475], [5.187, 4.225, 20.638], [6.54, 6.037, 21.197], [8.38, 2.447, 25.175], [6.658, 5.815, 23.276], [0.073, 4.314, 20.502], [7.768, 0.357, 23.745], [0.921, 2.451, 21.178], [4.052, 4.424, 24.368], [3.397, 6.536, 13.811], [8.369, 1.02, 20.53], [5.088, 7.848, 22.467], [9.802, 2.71, 19.228], [3.209, 2.501, 24.538], [9.394, 9.301, 19.763], [7.138, 7.954, 19.175], [4.825, 3.825, 18.425], [5.281, 6.253, 24.651], [2.462, 0.632, 22.946], [1.416, 5.951, 23.106], [0.925, 2.508, 17.703], [6.248, 9.556, 21.033], [5.741, 3.78, 25.155], [1.51, 4.237, 18.878], [1.978, 9.503, 19.244], [3.591, -0.352, 20.119], [9.41, 7.452, 18.804], [6.57, 2.294, 24.235], [2.956, 6.565, 17.118], [1.681, 7.785, 13.855], [5.057, 7.914, 16.844], [3.119, 2.086, 17.725], [8.9, 6.25, 17.218], [3.806, 7.922, 18.978], [8.874, 4.763, 16.812], [3.588, 7.914, 17.424], [9.109, 0.12, 16.667], [1.139, 9.68, 21.064], [2.743, 3.38, 15.034], [5.676, 10.003, 15.733], [7.799, 3.966, 17.59], [3.834, 3.805, 16.09], [1.607, 8.201, 11.407], [9.401, 9.184, 17.046], [2.564, 4.564, 14.114], [4.356, 2.886, 17.33], [8.38, 0.328, 15.331], [6.801, 7.842, 15.046], [5.509, 8.546, 15.425], [6.553, 1.257, 15.078], [6.888, 5.788, 14.65], [4.89, 9.114, 11.652], [4.958, 5.628, 14.511], [1.509, 2.925, 15.736]]}, "run_times": ["melt and quench of 2 cells with the learned potential PET-MAD, 64 runs (170 atoms): 2,141 to 4,055 s each on 4 vCPUs (AMD EPYC, Intel Xeon).", "r²SCAN relaxation, 128 runs (170 atoms): 120 to 1,456 s each on 16 vCPUs (AMD EPYC, Intel Xeon).", "HSE06 single point, 4 runs (170 atoms): 403 to 1,291 s each on 16 vCPUs (AMD EPYC, Intel Xeon)."]}